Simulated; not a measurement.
{"formula": "Ba(SeH)F", "space_group": "Amm2", "property": "relaxed structure and formation energy", "method": {"name": "r²SCAN", "program": "dft", "known_error": "On compounds other than oxides and halides in our tests, it missed measured formation enthalpies by 0.06 eV per atom and volumes by 1.6% on average. Its competing phases and elements may have used any of our builds. Put on one zero, their energies agreed within 0.13 meV per atom in nine of ten, but about one magnetic run in fifty ended in another state."}, "notes": ["A learned potential took the relaxation's first steps, and DFT finished it. No distortion of lower symmetry was looked for, except any that an order of spins or orbitals brings, so the crystal may be unstable against one.", "The hull is built from a list of measured and predicted phases of these elements, in the same method. Most of those were relaxed by a learned potential and then loosely by DFT, which in a few left the potential's cell as it was.", "The formation energy leaves out zero-point energy, which matters with so much hydrogen.", "The formation energy is relative to bcc Ba, H₂ molecules, trigonal Se and F₂ molecules.", "Our list of phases has no other structure of this formula, so none was compared.", "The gap in r²SCAN is typically 20 to 30% too narrow, by our tests."], "structure": {"cell": {"a": 5.07, "b": 4.473, "c": 7.579}, "sites": [["Ba", "2a", 0, 0, 0], ["H", "2b", 0.5, 0, 0.4441], ["Se", "2b", 0.5, 0, 0.6382], ["F", "2a", 0, 0, 0.3323]], "relaxed_in": "r²SCAN", "before_relaxation": {"source": "a calculated one from the Alexandria database", "space_group": "Amm2", "cell": {"a": 5.18, "b": 4.435, "c": 7.893}, "sites": [["Ba", "2a", 0, 0, 0], ["H", "2b", 0.5, 0, 0.4275], ["Se", "2b", 0.5, 0, 0.616], ["F", "2a", 0, 0, 0.3237]]}}, "values": {"formation_energy_eV_per_atom": -2.166, "energy_above_hull_meV_per_atom": 28, "cohesive_energy_eV_per_atom": 4.11, "band_gap_eV": 3.22, "gap_is_direct": true, "least_direct_gap_eV": 3.22, "density_g_per_cm3": 4.57, "volume_Å3_per_atom": 21.49, "magnetic_order": "none", "dimensions_of_bonding": 3, "is_polar": true, "nearest_neighbours_Å": {"H–Se": 1.47, "Ba–F": 2.52}, "neighbours": {"Ba": "3 F (1 at 2.52 and 2 at 2.57 Å) and 4 Se at 3.54 Å [2 more Se at 3.73 Å]", "H": "1 Se at 1.47 Å, facing 2 Se at 3.22 Å (Se–H···Se 136°, beyond van der Waals contact)", "Se": "1 H at 1.47 Å and 4 Ba at 3.54 Å", "F": "3 Ba (1 at 2.52 and 2 at 2.57 Å)"}, "lowest_mixture_of_other_formulas": [{"formula": "Ba(SeH)2", "space_group": "Pna2_1", "share_of_atoms": 0.625, "formation_energy_eV_per_atom": -1.0, "structure_is_from": "our own calculations"}, {"formula": "BaF2", "space_group": "Fm-3m", "share_of_atoms": 0.375, "formation_energy_eV_per_atom": -4.183, "structure_is_from": "the Materials Project"}], "energy_above_that_mixture_meV_per_atom": 28}, "notes_on_the_results": {"notes": ["Through its 4 Se and 3 F, Ba shares faces with 2 Ba, edges with 2 Ba, and corners with 8 Ba.", "No moments survive from a start with parallel spins.", "The band gap is direct, at Γ."]}, "run_times": {"relaxation_and_ground_state": ["The learned potential PET-MAD, first guess at the structure, which DFT may not use (4 atoms): 15 s on 4 vCPUs (AMD EPYC).", "r²SCAN single point, 2 runs (4 atoms): 11 s (135 k-points, spin-polarised) and 12 s (480 k-points) on 4 vCPUs (Intel Xeon).", "r²SCAN relaxation (4 atoms, 135 k-points, 5 steps): 13 s on 4 vCPUs (Intel Xeon).", "r²SCAN single point with band energies, 2 runs (4 atoms, 90 k-points): 7 s (bands at 4 k-points) and 13 s (bands at 108 k-points) on 4 vCPUs (Intel Xeon).", "Together these used 4.7 vCPU-minutes."]}}